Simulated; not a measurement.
{"formula": "C18H12ClCu2N4O2", "space_group": "Ama2", "property": "relaxed structure and formation energy", "method": {"name": "r²SCAN+rVV10", "program": "dft", "known_error": "On molecular and organic crystals with hydrogen in our tests, none with a Hubbard U, it put 14 formation energies 0.1 eV per atom below their measured enthalpies, and made volumes 5% too small, on average. Its competing phases and elements may have used any of our builds. Put on one zero, their energies agreed within 0.13 meV per atom in nine of ten, but about one magnetic run in fifty ended in another state."}, "notes": ["The hull is built from a list of measured and predicted phases of these elements, in the same method. Most of those were relaxed by a learned potential and then loosely by DFT, which in a few left the potential's cell as it was.", "In our tests the cohesive energies of 22 transition metals missed by 0.4 eV per atom on average, and a compound carries its elements' errors in proportion.", "The formation energy leaves out zero-point energy, which matters with so much hydrogen.", "An organic compound can lie far above the hull and still keep, since its bonds change only over high barriers.", "The groups are judged by their atoms' distances, and leave out bonds to metals.", "A label such as Cu1 counts that element's sites, in the structure's order.", "The formation energy is relative to fcc Cu, graphite, O₂ molecules, N₂ molecules, H₂ molecules and Cl₂ molecules.", "Our list of phases has no other structure of this formula, so none was compared.", "r²SCAN binds monovalent Cu in oxides too weakly against divalent Cu and the metal, by about 0.1 eV for each Cu atom in our test against measurement. So it makes Cu₂O unstable against CuO and Cu, though the real one is stable. r²SCAN binds monovalent Cu in halides too weakly against divalent Cu and the metal, by 0.3 to 0.5 eV for each Cu atom in our tests against measurement. So it makes the real CuCl, CuBr and CuI unstable, and halides with less Cu too stable.", "Without a U, the gap in r²SCAN+rVV10 of a compound with moments on an open d shell can be several times too narrow.", "r²SCAN+rVV10 can choose the wrong magnetic order, or give one to a crystal that really has none."], "caution": "Some of these results are doubtful; see the notes after them.", "structure": {"cell": {"a": 13.205, "b": 10.076, "c": 11.764}, "sites": [["Cu", "4a", 0, 0, -0.002], ["Cu", "4b", 0.25, 0.0781, 0.3025], ["C", "8c", 0.011, 0.3082, 0.9889], ["C", "8c", 0.0315, 0.225, 0.5934], ["C", "8c", 0.0523, 0.1474, 0.4031], ["C", "8c", 0.1354, 0.2161, 0.6083], ["C", "8c", 0.145, 0.4428, 0.2942], ["C", "8c", 0.1941, 0.0363, 0.0848], ["C", "8c", 0.1945, 0.1767, 0.5164], ["C", "8c", 0.1964, 0.4776, 0.3938], ["C", "8c", 0.1972, 0.4104, 0.1965], ["O", "8c", 0.1501, 0.062, 0.1791], ["N", "8c", 0.1423, 0.0078, 0.9914], ["N", "8c", 0.1524, 0.141, 0.4165], ["H", "8c", 0.0167, 0.2406, 0.1619], ["H", "8c", 0.0233, 0.1168, 0.3209], ["H", "8c", 0.0628, 0.4404, 0.2963], ["H", "8c", 0.0916, 0.3016, 0.9716], ["H", "8c", 0.1573, 0.3861, 0.1191], ["H", "8c", 0.17, 0.2433, 0.6888], ["Cl", "4b", 0.25, 0.3402, 0.8668]], "relaxed_in": "r²SCAN+rVV10", "before_relaxation": {"source": "a measured one from the Crystallography Open Database", "space_group": "Ama2", "cell": {"a": 13.317, "b": 10.591, "c": 11.813}, "sites": [["Cu", "4a", 0, 0, 0], ["Cu", "4b", 0.25, 0.0793, 0.3016], ["C", "8c", 0.0089, 0.3105, 0.988], ["C", "8c", 0.0329, 0.2249, 0.5911], ["C", "8c", 0.0525, 0.1474, 0.4042], ["C", "8c", 0.1361, 0.2195, 0.6041], ["C", "8c", 0.1467, 0.4452, 0.2969], ["C", "8c", 0.194, 0.0371, 0.0848], ["C", "8c", 0.1936, 0.1809, 0.5147], ["C", "8c", 0.197, 0.4781, 0.3954], ["C", "8c", 0.1988, 0.4142, 0.1996], ["O", "8c", 0.1507, 0.0661, 0.1778], ["N", "8c", 0.1428, 0.0086, 0.9923], ["N", "8c", 0.1527, 0.1427, 0.4154], ["H", "8c", 0.0078, 0.2482, 0.1504], ["H", "8c", 0.024, 0.1208, 0.3365], ["H", "8c", 0.0769, 0.4441, 0.2962], ["H", "8c", 0.0779, 0.3054, 0.9765], ["H", "8c", 0.1639, 0.3932, 0.134], ["H", "8c", 0.1658, 0.2418, 0.6725], ["Cl", "4b", 0.25, 0.3529, 0.8642]]}}, "values": {"formation_energy_eV_per_atom": -0.117, "energy_above_hull_meV_per_atom": 223, "cohesive_energy_eV_per_atom": 5.28, "band_gap_eV": 1.41, "gap_is_direct": true, "least_direct_gap_eV": 1.41, "density_g_per_cm3": 2.03, "volume_Å3_per_atom": 10.03, "magnetic_order": "ferromagnetic", "kind_of_order_is_decided_in_this_method": false, "net_moment_μB_per_formula_unit": 1.0, "covalent_groups_of_non_metals_per_formula_unit": {"C10H8N2": 1, "C8H4N2O2": 1}, "dimensions_of_bonding": 1, "is_polar": true, "nearest_neighbours_Å": {"C–H": 1.08, "C–O": 1.28, "C–N": 1.33, "Cu–N": 1.88, "H–Cl": 2.46}, "neighbours": {"Cu1": "2 N at 1.88 Å (175° apart)", "Cu2": "2 N at 1.97 Å, 2 O at 1.97 Å and 1 Cl at 2.51 Å [CuN₂O₂Cl square pyramid]", "C1, C2, C4, C5 and C9": "1 H at 1.08 to 1.09 Å and 2 C at 1.38 to 1.40 Å (C–C–C 118 to 121°)", "C3": "1 H at 1.08 Å, 1 N at 1.33 Å and 1 C at 1.39 Å (N–C–C 122°)", "C6": "1 O at 1.28 Å, 1 N at 1.33 Å and 1 C at 1.48 Å", "C7 and C8": "1 N at 1.35 to 1.39 Å and 2 C at 1.39 to 1.46 Å", "O": "1 C at 1.28 Å and 1 Cu at 1.97 Å (C–O–Cu 111°)", "N1 and N2": "2 C at 1.33 to 1.39 Å (118 to 120° apart) and 1 Cu at 1.88 to 1.97 Å", "H1, H2, H3, H4, H5 and H6": "1 C at 1.08 to 1.09 Å", "Cl": "2 H at 2.46 Å (bonded to other atoms) and 1 Cu at 2.51 Å"}, "shortest_distances_of_other_pairs_Å": {"Cu–C": 2.7}, "lowest_mixture_of_other_formulas": [{"formula": "C", "share_of_atoms": 0.429}, {"formula": "NH4CH2O2N", "space_group": "Ibam", "share_of_atoms": 0.282, "formation_energy_eV_per_atom": -0.731, "structure_is_from": "the Materials Project"}, {"formula": "NH4Cl", "space_group": "P-43m", "share_of_atoms": 0.154, "formation_energy_eV_per_atom": -0.706, "structure_is_from": "the Materials Project"}, {"formula": "NH3", "space_group": "P2_13", "share_of_atoms": 0.051, "formation_energy_eV_per_atom": -0.365, "structure_is_from": "the Materials Project"}, {"formula": "Cu", "share_of_atoms": 0.051}, {"formula": "C3H6N6", "space_group": "P2_1/c", "share_of_atoms": 0.032, "formation_energy_eV_per_atom": -0.23}], "energy_above_that_mixture_meV_per_atom": 223}, "measured": ["Measured at an unlisted temperature: a = 13.317 Å, b = 10.591 Å and c = 11.813 Å (Shi et al., Journal of Solid State Chemistry, 2011; COD 1563222). The relaxed volume is 6.0% smaller. In the measured cell, the relaxed fractional coordinates put every atom but H within 0.14 Å of its measured place, and every H within 0.22 Å. A measured place of H is often rough, above all where it was found with X-rays, which hardly see H and put it too near the atom that it is bonded to."], "notes_on_the_results": {"notes": ["DFT reaches this structure both by itself and after a learned potential has taken the relaxation's first steps. No distortion of lower symmetry was looked for, except any that an order of spins or orbitals brings, so the crystal may be unstable against one.", "The lowest orders that were compared lie within 1 meV per magnetic atom of each other, so in this method the crystal would order only below about 10 K, if at all, unless other pairs of spins couple more strongly.", "Its volume ends 6% smaller than in the measured structure from which it began. The calculation leaves out thermal and zero-point expansion.", "The strongest bonds, judged by their lengths, form chains, and the shortest contact between those is H–H at 2.12 Å. Between atoms other than H it is Cu–C at 3.02 Å.", "The magnetic order is undecided, since the lowest states are too close to rank with confidence.", "The band gap is direct, at Γ. Both edges of the gap belong to the minority spin. The conduction bands are as low at the zone-boundary point k = (0, 0, 1), to within 0.01 eV. Here k is in the reciprocal axes of the conventional cell."]}, "run_times": {"relaxation_and_ground_state": ["The learned potential PET-MAD, first guess at the structure, which DFT may not use (78 atoms): 43 s on 4 vCPUs (AMD EPYC).", "r²SCAN+rVV10 single point, 12 runs: from 8 s (78 atoms, 8 k-points, spin-polarised, light settings) to 50 s (156 atoms, 8 k-points, spin-polarised, light settings) on 16 vCPUs, summing to 5.2 min.", "r²SCAN+rVV10 relaxation, 5 runs (78 atoms, spin-polarised): from 25 s (16 k-points, 2 steps) to 99 s (16 k-points, 13 steps) on 16 vCPUs (AMD EPYC), summing to 5.2 min.", "r²SCAN+rVV10 single point with band energies, 2 runs (78 atoms, 75 k-points, spin-polarised): 54 s (bands at 22 k-points) and 1.8 min (bands at 42 k-points) on 16 vCPUs (AMD EPYC).", "Together these used 3.5 vCPU-hours."]}}